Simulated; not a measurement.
{"material": "SrGe on GaAs(110)", "family": "metallic compounds on III–V and II–VI semiconductors", "design": {"semiconductor": "GaAs", "face": "(110)", "contact": "SrGe"}, "name": "SrGe on GaAs(110)", "semiconductor": "GaAs", "semiconductor_face": "(110)", "contact": "SrGe", "contact_structure": "relaxed from COD 2311053", "contact_space_group": "Cmcm", "spin": "none, so any magnetic order is left out", "terminating_element": null, "segregated_element": null, "method": "Periodic cells of alternating semiconductor and contact, each with two interfaces and its own orientation of the contact, which takes the strain. The learned potential PET-MAD chose each cell's endings and arrangement. Our DFT code then relaxed all but the semiconductor's middle in r²SCAN (PAW, 480 eV). A barrier joins r²SCAN's Fermi level to the bulk's HSE06 band edges through the electrostatic potential in that middle, with spin–orbit coupling in the valence edge. It and the interface energy are means of the cell's two interfaces. The interface energy is against the bulk semiconductor and the strained contact, whose strain energy is the learned potential's, at the chemical potentials given, which are in the middle of any range that is left free, and against the pure element for any added atoms. That with no reservoir has each cell at the potentials that favour it least, of those that the two crystals allow. A relaxation has settled once its forces are under 0.12 eV/Å and the next step promises under 0.03 eV, or once they are under 0.35 eV/Å and two steps have gained under 0.03 eV.", "check_against_measurements": {"summary": "This method failed its comparison with measurements on such contacts. Against 47 published barriers of cleanly laid contacts on III–V crystals, nearly all pure metals and two on an antimony-covered face, it was 0.30 eV off (root mean square), and 0.19 eV too low on average. The difference between two contacts on one crystal was 0.22 eV off, which is worse than the 0.17 eV of predicting none, though the difference between two semiconductors under one metal did beat that. These compounds, the ordered alloys and interface energies are unchecked. So these values are this method's, and aren't known to be a real contact's.", "properties": {}}, "notes": ["arsenic's chemical potential is against its layers as r²SCAN relaxed them, which lie much further apart than in grey arsenic", "every interface is clean and at 0 K; the search lets the outer 3 to 4 Å of each crystal mix, which for a reactive metal can take up most or all of the contact, as that may be only 11 Å thick", "the search is short and can miss the lowest arrangement, and the barriers have no image lowering or band bending", "the k-mesh is shifted to leave out the zone's centre, so states at a band's very edge aren't sampled; a negative barrier means that the Fermi level lies in the band, and its size is rough", "VASP supplied the band edges' small steps from the k-mesh to the true extrema, and the spin–orbit shift"], "caution": "Some of these results are doubtful; see the notes after them.", "electron_barrier_eV": 0.49, "hole_barrier_eV": 0.74, "hse06_band_gap_eV": 1.23, "interface_energy_J_per_m2": 0.06, "interface_energy_with_no_reservoir_J_per_m2": 0.42, "values_are": "means over the cells", "cells_without_a_result": 0, "barrier_standard_error_eV": 0.16, "barrier_standard_error_is": "from these cells' scatter", "chemical_potentials_against_the_elements_eV": {"Ga": -0.45, "As": -0.45, "Sr": -0.73, "Ge": -0.73}, "cells": [{"contact_face": "(001)", "contact_strains_percent": [6.6, -3.1], "area_angstrom2": 113.7, "formula": "As64Ga64Ge21Sr28", "electron_barrier_eV": 0.32, "hole_barrier_eV": 0.9, "interface_energy_J_per_m2": -0.02, "rough_electron_barriers_at_the_semiconductors_upper_and_lower_faces_from_the_field_in_its_middle_eV": [0.17, 0.48], "k_mesh": [4, 2, 1], "largest_force_eV_per_angstrom": 0.103, "relaxation_settled": true, "thickest_mixed_layer_angstrom": 0.5, "contact_atoms": 49, "contact_atoms_over_3.6_angstrom_from_the_semiconductors": 25, "structure_from_the_learned_potential": {"lattice_angstrom": [[-8.019, 5.671, 0.0], [-4.01, -11.341, 0.0], [4.485, -0.225, 38.557]], "species": ["Ge", "Sr", "Sr", "Sr", "Ge", "Sr", "Ge", "Ge", "Ge", "Sr", "Sr", "Sr", "Sr", "Ga", "Ga", "Ga", "As", "As", "As", "As", "Ga", "As", "As", "As", "As", "As", "Ga", "Ga", "Ga", "Ga", "Ga", "Ga", "Ga", "Ga", "Ga", "Ga", "As", "As", "As", "As", "As", "Ga", "As", "Ga", "As", "Ga", "As", "Ga", "As", "Ga", "As", "Ga", "As", "Ga", "As", "Ga", "As", "Ga", "As", "Ga", "As", "Ga", "As", "Ga", "As", "Ga", "As", "Ga", "As", "Ga", "As", "Ga", "As", "Ga", "As", "Ga", "As", "Ga", "As", "Ga", "As", "Ga", "As", "Ga", "As", "Ga", "As", "Ga", "As", "Ga", "As", "Ga", "As", "Ga", "As", "Ga", "As", "Ga", "As", "Ga", "As", "Ga", "As", "Ga", "As", "Ga", "As", "Ga", "As", "Ga", "As", "As", "As", "As", "As", "As", "Ga", "Ga", "Ga", "Ga", "Ga", "Ga", "Ga", "Ga", "Ga", "Ga", "As", "As", "As", "As", "As", "Ga", "Ga", "Ga", "As", "As", "As", "Ga", "Ga", "Sr", "Sr", "Sr", "Sr", "As", "As", "Ge", "Ge", "Sr", "Sr", "Sr", "Sr", "Ge", "Ge", "Ge", "Ge", "Ge", "Ge", "Sr", "Sr", "Sr", "Sr", "Ge", "Ge", "Ge", "Ge", "Sr", "Sr", "Sr", "Sr", "Ge", "Ge", "Ge", "Ge", "Sr", "Sr", "Sr", "Sr"], "cartesian_positions_angstrom": [[-7.905, -3.965, -15.32], [-7.594, -7.153, -15.154], [-8.607, 4.174, -15.101], [-5.506, -1.462, -15.055], [-5.92, 1.864, -15.003], [-2.732, -7.101, -14.913], [-2.82, -3.867, -14.943], [-5.017, -9.516, -14.912], [-8.029, -2.213, -13.562], [-10.104, -4.701, -12.992], [-3.51, 1.156, -12.95], [-5.59, -4.352, -12.851], [-8.176, 0.809, -12.879], [-5.965, 3.092, -12.49], [-5.338, -8.254, -12.415], [-2.33, -2.66, -12.389], [-8.081, 4.37, -12.152], [-7.819, -6.93, -12.136], [-4.377, -1.512, -12.102], [-3.564, -6.707, -11.984], [-9.227, -2.059, -11.442], [-6.109, 1.37, -10.301], [-1.973, 1.485, -10.24], [-2.02, -4.121, -10.135], [-9.904, -4.182, -10.008], [-6.059, -4.188, -9.976], [-4.112, -0.115, -10.079], [-8.024, 5.706, -10.035], [-8.241, -0.186, -9.976], [-7.92, -5.718, -9.905], [-4.025, -5.535, -9.867], [-6.052, 2.743, -8.132], [-6.009, -8.546, -8.086], [-1.972, -2.804, -8.056], [-5.999, -2.846, -7.994], [-10.021, -2.827, -7.965], [-7.983, 4.274, -8.043], [-4.0, -1.402, -8.02], [-8.049, -7.192, -8.0], [-4.004, -7.103, -8.003], [-8.009, -1.428, -7.936], [-4.01, 0.0, -6.015], [-6.015, -4.253, -6.015], [-8.019, -5.671, -6.015], [-6.015, 1.418, -6.015], [-4.01, -11.341, -6.015], [-2.005, -4.253, -6.015], [-4.01, -5.671, -6.015], [-2.005, 1.418, -6.015], [-8.019, 0.0, -6.015], [-10.024, -4.253, -6.015], [-6.015, -8.506, -4.01], [-4.01, -1.418, -4.01], [-6.015, -2.835, -4.01], [-8.019, -7.088, -4.01], [-10.024, -2.835, -4.01], [-8.019, 4.253, -4.01], [-2.005, -2.835, -4.01], [-4.01, -7.088, -4.01], [-6.015, 2.835, -4.01], [-8.019, -1.418, -4.01], [-4.01, -5.671, -2.005], [-2.005, 1.418, -2.005], [-4.01, 0.0, -2.005], [-6.015, -4.253, -2.005], [-8.019, 0.0, -2.005], [-10.024, -4.253, -2.005], [0.0, 0.0, -2.005], [-2.005, -4.253, -2.005], [-8.019, -5.671, -2.005], [-6.015, 1.418, -2.005], [-2.005, -2.835, 0.0], [-4.01, -7.088, 0.0], [-6.015, -8.506, 0.0], [-4.01, -1.418, 0.0], [-6.015, 2.835, 0.0], [-8.019, -1.418, 0.0], [-10.024, -2.835, 0.0], [-8.019, 4.253, 0.0], [-6.015, -2.835, 0.0], [-8.019, -7.088, 0.0], [0.0, 0.0, 2.005], [-2.005, -4.253, 2.005], [-4.01, -5.671, 2.005], [-6.015, -9.924, 2.005], [-8.019, -5.671, 2.005], [-6.015, 1.418, 2.005], [-8.019, 0.0, 2.005], [-10.024, -4.253, 2.005], [-4.01, 0.0, 2.005], [-6.015, -4.253, 2.005], [-10.024, -2.835, 4.01], [-8.019, 4.253, 4.01], [-2.005, -2.835, 4.01], [-4.01, -7.088, 4.01], [-6.015, -2.835, 4.01], [-8.019, -7.088, 4.01], [-6.015, 2.835, 4.01], [-8.019, -1.418, 4.01], [-6.015, -8.506, 4.01], [-4.01, -1.418, 4.01], [-8.019, 0.0, 6.015], [-10.024, -4.253, 6.015], [0.0, 0.0, 6.015], [-2.005, -4.253, 6.015], [-4.01, 0.0, 6.015], [-6.015, -4.253, 6.015], [-8.019, -5.671, 6.015], [-6.015, 1.418, 6.015], [-4.01, -5.671, 6.015], [-2.005, 1.418, 6.015], [-4.01, -1.448, 7.954], [-8.023, -1.426, 7.983], [-4.038, -7.078, 8.04], [-7.975, 4.254, 8.05], [-8.037, -7.124, 8.054], [-1.969, -2.808, 7.954], [-10.044, -2.815, 7.96], [-6.031, -2.865, 8.017], [-6.027, -8.517, 8.066], [-6.008, 2.729, 8.154], [-4.064, -5.587, 9.984], [-3.808, -0.255, 10.022], [-8.082, 5.684, 10.034], [-8.133, -0.223, 10.077], [-7.977, -5.716, 10.046], [-2.06, -4.176, 9.98], [-9.971, -4.218, 9.997], [-6.06, -4.123, 10.138], [-1.992, 1.519, 10.218], [-6.023, 1.251, 10.301], [-9.511, -2.114, 11.347], [-2.569, -2.146, 11.383], [-6.127, -1.826, 11.783], [-3.759, -6.879, 12.106], [-8.25, 4.274, 12.102], [-8.053, -7.073, 12.198], [-6.233, 2.82, 12.451], [-5.699, -8.44, 12.511], [-3.904, 0.64, 12.919], [-9.123, 0.83, 12.937], [-10.447, -4.808, 12.999], [-5.94, -4.851, 13.141], [-8.29, -2.479, 13.484], [-3.826, -2.531, 13.471], [-6.441, 1.614, 14.913], [-5.435, -9.705, 14.944], [-1.148, -1.678, 15.067], [-3.068, -7.399, 15.134], [-8.087, -7.445, 15.201], [-6.105, -1.648, 15.334], [-3.406, -4.161, 15.369], [-8.419, -4.15, 15.436], [-5.541, -8.1, 17.21], [-6.527, 3.243, 17.164], [-3.504, -2.458, 17.31], [-8.561, -2.441, 17.37], [-5.856, -4.824, 17.335], [-10.956, -4.782, 17.249], [-3.822, 0.868, 17.189], [-8.81, 0.881, 17.202], [-5.464, -9.761, 19.335], [-6.414, 1.59, 19.294], [-3.393, -4.094, 19.306], [-8.482, -4.076, 19.404], [-1.054, -1.741, 19.325], [-6.094, -1.704, 19.402], [-3.114, -7.362, 19.335], [-8.122, -7.414, 19.322], [-5.574, -8.084, 21.405], [-6.491, 3.239, 21.416], [-3.5, -2.504, 21.341], [-8.579, -2.42, 21.469], [-5.942, -4.766, 21.426], [-10.895, -4.788, 21.45], [-3.849, 0.805, 21.514], [-8.785, 0.88, 21.443]]}, "structure_relaxed_in_r2scan": {"lattice_angstrom": [[-8.019, 5.671, 0.0], [-4.01, -11.341, 0.0], [4.51, -0.231, 38.612]], "species": ["Ge", "Sr", "Sr", "Sr", "Ge", "Sr", "Ge", "Ge", "Ge", "Sr", "Sr", "Sr", "Sr", "Ga", "Ga", "Ga", "As", "As", "As", "As", "Ga", "As", "As", "As", "As", "As", "Ga", "Ga", "Ga", "Ga", "Ga", "Ga", "Ga", "Ga", "Ga", "Ga", "As", "As", "As", "As", "As", "Ga", "As", "Ga", "As", "Ga", "As", "Ga", "As", "Ga", "As", "Ga", "As", "Ga", "As", "Ga", "As", "Ga", "As", "Ga", "As", "Ga", "As", "Ga", "As", "Ga", "As", "Ga", "As", "Ga", "As", "Ga", "As", "Ga", "As", "Ga", "As", "Ga", "As", "Ga", "As", "Ga", "As", "Ga", "As", "Ga", "As", "Ga", "As", "Ga", "As", "Ga", "As", "Ga", "As", "Ga", "As", "Ga", "As", "Ga", "As", "Ga", "As", "Ga", "As", "Ga", "As", "Ga", "As", "Ga", "As", "As", "As", "As", "As", "As", "Ga", "Ga", "Ga", "Ga", "Ga", "Ga", "Ga", "Ga", "Ga", "Ga", "As", "As", "As", "As", "As", "Ga", "Ga", "Ga", "As", "As", "As", "Ga", "Ga", "Sr", "Sr", "Sr", "Sr", "As", "As", "Ge", "Ge", "Sr", "Sr", "Sr", "Sr", "Ge", "Ge", "Ge", "Ge", "Ge", "Ge", "Sr", "Sr", "Sr", "Sr", "Ge", "Ge", "Ge", "Ge", "Sr", "Sr", "Sr", "Sr", "Ge", "Ge", "Ge", "Ge", "Sr", "Sr", "Sr", "Sr"], "cartesian_positions_angstrom": [[-7.948, -3.963, -15.335], [-7.592, -7.143, -15.157], [-8.617, 4.191, -15.1], [-5.499, -1.451, -15.045], [-5.932, 1.91, -14.966], [-2.697, -7.107, -14.948], [-2.833, -3.836, -14.95], [-5.013, -9.498, -14.916], [-7.982, -2.244, -13.536], [-10.124, -4.713, -12.996], [-3.523, 1.151, -12.95], [-5.585, -4.375, -12.853], [-8.189, 0.81, -12.913], [-5.971, 3.069, -12.448], [-5.352, -8.234, -12.412], [-2.329, -2.668, -12.37], [-8.079, 4.369, -12.136], [-7.831, -6.912, -12.128], [-4.382, -1.524, -12.076], [-3.56, -6.718, -11.999], [-9.205, -2.066, -11.435], [-6.114, 1.357, -10.246], [-1.993, 1.479, -10.214], [-2.01, -4.11, -10.11], [-9.914, -4.179, -10.008], [-6.044, -4.179, -9.969], [-4.106, -0.114, -10.068], [-8.028, 5.712, -10.044], [-8.227, -0.175, -9.971], [-7.92, -5.696, -9.923], [-4.011, -5.529, -9.885], [-6.055, 2.745, -8.131], [-6.016, -8.535, -8.088], [-1.965, -2.796, -8.05], [-5.993, -2.84, -7.996], [-10.022, -2.826, -7.97], [-7.98, 4.285, -8.039], [-3.995, -1.407, -8.002], [-8.055, -7.174, -8.002], [-4.006, -7.099, -8.007], [-8.008, -1.438, -7.928], [-4.01, 0.0, -6.015], [-6.015, -4.253, -6.015], [-8.019, -5.671, -6.015], [-6.015, 1.418, -6.015], [-4.01, -11.341, -6.015], [-2.005, -4.253, -6.015], [-4.01, -5.671, -6.015], [-2.005, 1.418, -6.015], [-8.019, 0.0, -6.015], [-10.024, -4.253, -6.015], [-6.015, -8.506, -4.01], [-4.01, -1.418, -4.01], [-6.015, -2.835, -4.01], [-8.019, -7.088, -4.01], [-10.024, -2.835, -4.01], [-8.019, 4.253, -4.01], [-2.005, -2.835, -4.01], [-4.01, -7.088, -4.01], [-6.015, 2.835, -4.01], [-8.019, -1.418, -4.01], [-4.01, -5.671, -2.005], [-2.005, 1.418, -2.005], [-4.01, 0.0, -2.005], [-6.015, -4.253, -2.005], [-8.019, 0.0, -2.005], [-10.024, -4.253, -2.005], [0.0, 0.0, -2.005], [-2.005, -4.253, -2.005], [-8.019, -5.671, -2.005], [-6.015, 1.418, -2.005], [-2.005, -2.835, 0.0], [-4.01, -7.088, 0.0], [-6.015, -8.506, 0.0], [-4.01, -1.418, 0.0], [-6.015, 2.835, 0.0], [-8.019, -1.418, 0.0], [-10.024, -2.835, 0.0], [-8.019, 4.253, 0.0], [-6.015, -2.835, 0.0], [-8.019, -7.088, 0.0], [0.0, 0.0, 2.005], [-2.005, -4.253, 2.005], [-4.01, -5.671, 2.005], [-6.015, -9.924, 2.005], [-8.019, -5.671, 2.005], [-6.015, 1.418, 2.005], [-8.019, 0.0, 2.005], [-10.024, -4.253, 2.005], [-4.01, 0.0, 2.005], [-6.015, -4.253, 2.005], [-10.024, -2.835, 4.01], [-8.019, 4.253, 4.01], [-2.005, -2.835, 4.01], [-4.01, -7.088, 4.01], [-6.015, -2.835, 4.01], [-8.019, -7.088, 4.01], [-6.015, 2.835, 4.01], [-8.019, -1.418, 4.01], [-6.015, -8.506, 4.01], [-4.01, -1.418, 4.01], [-8.019, 0.0, 6.015], [-10.024, -4.253, 6.015], [0.0, 0.0, 6.015], [-2.005, -4.253, 6.015], [-4.01, 0.0, 6.015], [-6.015, -4.253, 6.015], [-8.019, -5.671, 6.015], [-6.015, 1.418, 6.015], [-4.01, -5.671, 6.015], [-2.005, 1.418, 6.015], [-4.02, -1.461, 7.936], [-8.027, -1.436, 7.965], [-4.043, -7.072, 8.039], [-7.976, 4.254, 8.035], [-8.032, -7.102, 8.043], [-1.973, -2.814, 7.963], [-10.053, -2.816, 7.967], [-6.035, -2.864, 8.013], [-6.034, -8.524, 8.063], [-5.998, 2.744, 8.145], [-4.057, -5.581, 10.006], [-3.855, -0.233, 10.0], [-8.099, 5.691, 10.025], [-8.061, -0.239, 10.083], [-8.002, -5.704, 10.064], [-2.047, -4.179, 9.984], [-9.991, -4.208, 10.001], [-6.065, -4.12, 10.13], [-2.019, 1.513, 10.164], [-6.002, 1.278, 10.233], [-9.52, -2.092, 11.343], [-2.595, -2.133, 11.358], [-6.145, -1.848, 11.738], [-3.741, -6.876, 12.119], [-8.277, 4.257, 12.082], [-8.093, -7.042, 12.192], [-6.238, 2.814, 12.422], [-5.678, -8.465, 12.519], [-3.87, 0.672, 12.947], [-9.106, 0.84, 12.951], [-10.491, -4.823, 13.008], [-5.939, -4.872, 13.139], [-8.27, -2.493, 13.465], [-3.827, -2.525, 13.474], [-6.441, 1.645, 14.897], [-5.426, -9.658, 14.978], [-1.145, -1.662, 15.092], [-3.057, -7.405, 15.172], [-8.081, -7.447, 15.203], [-6.099, -1.626, 15.321], [-3.397, -4.15, 15.376], [-8.418, -4.145, 15.435], [-5.525, -8.13, 17.252], [-6.539, 3.233, 17.193], [-3.51, -2.455, 17.317], [-8.551, -2.44, 17.376], [-5.856, -4.827, 17.359], [-10.972, -4.774, 17.286], [-3.816, 0.88, 17.207], [-8.798, 0.894, 17.225], [-5.445, -9.721, 19.374], [-6.409, 1.631, 19.347], [-3.392, -4.064, 19.331], [-8.463, -4.061, 19.405], [-1.043, -1.722, 19.354], [-6.082, -1.696, 19.422], [-3.118, -7.349, 19.371], [-8.109, -7.402, 19.339], [-5.562, -8.087, 21.45], [-6.502, 3.229, 21.465], [-3.518, -2.498, 21.387], [-8.557, -2.442, 21.51], [-5.953, -4.766, 21.445], [-10.914, -4.771, 21.484], [-3.838, 0.832, 21.551], [-8.79, 0.882, 21.478]]}}, {"contact_face": "(111)", "contact_strains_percent": [6.8, -6.1], "area_angstrom2": 113.7, "formula": "As67Ga64Ge25Sr30", "electron_barrier_eV": 0.65, "hole_barrier_eV": 0.58, "interface_energy_J_per_m2": 0.14, "rough_electron_barriers_at_the_semiconductors_upper_and_lower_faces_from_the_field_in_its_middle_eV": [0.59, 0.71], "k_mesh": [4, 2, 1], "largest_force_eV_per_angstrom": 0.035, "relaxation_settled": true, "thickest_mixed_layer_angstrom": 5.5, "contact_atoms": 55, "contact_atoms_over_3.6_angstrom_from_the_semiconductors": 28, "structure_from_the_learned_potential": {"lattice_angstrom": [[-8.019, 5.671, 0.0], [-4.01, -11.341, 0.0], [-1.453, -2.124, 41.587]], "species": ["Sr", "Sr", "Ge", "Sr", "Ge", "Ge", "Ge", "Ge", "Ga", "Ge", "Sr", "As", "Sr", "As", "As", "Sr", "Sr", "Sr", "Sr", "As", "Ga", "As", "As", "Ga", "Ga", "As", "As", "As", "As", "As", "Ga", "Ga", "Ga", "Ga", "Ga", "Ga", "Ga", "Ga", "Ga", "Ga", "As", "As", "As", "As", "As", "Ga", "As", "Ga", "As", "Ga", "As", "Ga", "As", "Ga", "As", "Ga", "As", "Ga", "As", "Ga", "As", "Ga", "As", "Ga", "As", "Ga", "As", "Ga", "As", "Ga", "As", "Ga", "As", "Ga", "As", "Ga", "As", "Ga", "As", "Ga", "As", "Ga", "As", "Ga", "As", "Ga", "As", "Ga", "As", "Ga", "As", "Ga", "As", "Ga", "As", "Ga", "As", "Ga", "As", "Ga", "As", "Ga", "As", "Ga", "As", "Ga", "As", "Ga", "As", "Ga", "As", "Ga", "As", "Ga", "As", "As", "As", "As", "As", "As", "Ga", "Ga", "Ga", "Ga", "Ga", "Ga", "Ga", "Ga", "Ga", "As", "As", "Ga", "As", "As", "As", "Ga", "Ga", "As", "As", "As", "Ga", "Ga", "Ga", "As", "Sr", "Sr", "As", "Sr", "As", "Ge", "Sr", "Ge", "Sr", "Sr", "Ge", "Ge", "Ge", "Sr", "Sr", "Ge", "Sr", "Sr", "Sr", "Ge", "Ge", "Ge", "Sr", "Ge", "Ge", "Ge", "Ge", "Sr", "Sr", "Sr", "Sr", "Sr", "Sr", "Ge", "Ge", "Ge", "Ge", "Ge", "Ge", "Sr", "Sr", "Sr"], "cartesian_positions_angstrom": [[-5.892, -7.431, -18.542], [-0.031, -2.595, -17.616], [-4.983, 4.521, -19.197], [-6.011, -2.019, -16.386], [-2.92, -8.559, -17.784], [-3.389, -3.233, -18.022], [-9.317, -2.467, -15.766], [-2.599, -2.554, -15.786], [-4.883, 2.551, -17.633], [-7.232, -8.267, -15.895], [-4.348, -7.524, -14.954], [-10.24, -4.158, -14.079], [-1.318, 0.21, -14.521], [-3.484, 2.263, -13.562], [-4.231, -2.589, -13.835], [-7.022, -4.006, -12.836], [-9.879, 1.182, -13.128], [-5.465, 0.01, -12.714], [-5.674, 4.112, -12.127], [-8.191, -1.228, -12.277], [-10.205, -2.698, -12.03], [-8.612, 4.192, -12.18], [-4.136, -6.769, -12.046], [-6.372, -7.843, -11.67], [-2.937, -1.855, -11.521], [-5.957, 1.476, -10.153], [-9.968, -4.4, -10.195], [-5.942, -4.081, -10.051], [-2.048, 1.572, -10.047], [-2.141, -4.076, -10.073], [-0.134, -0.011, -10.18], [-8.039, 0.074, -10.132], [-7.621, -5.84, -10.081], [-3.92, -0.035, -9.913], [-4.039, -5.578, -9.881], [-6.025, 2.804, -8.061], [-9.999, -2.925, -8.098], [-6.064, -2.8, -7.998], [-6.006, -8.496, -7.976], [-1.99, -2.812, -7.992], [-8.074, -1.373, -8.083], [-8.021, 4.286, -8.075], [-8.017, -7.094, -8.017], [-3.976, -7.131, -8.005], [-4.011, -1.437, -7.935], [-4.01, 0.0, -6.015], [-6.015, -4.253, -6.015], [-8.019, -5.671, -6.015], [-6.015, 1.418, -6.015], [-4.01, -11.341, -6.015], [-2.005, -4.253, -6.015], [-4.01, -5.671, -6.015], [-2.005, 1.418, -6.015], [-8.019, 0.0, -6.015], [-10.024, -4.253, -6.015], [-6.015, -8.506, -4.01], [-4.01, -1.418, -4.01], [-6.015, -2.835, -4.01], [-8.019, -7.088, -4.01], [-10.024, -2.835, -4.01], [-8.019, 4.253, -4.01], [-2.005, -2.835, -4.01], [-4.01, -7.088, -4.01], [-6.015, 2.835, -4.01], [-8.019, -1.418, -4.01], [-4.01, -5.671, -2.005], [-2.005, 1.418, -2.005], [-4.01, 0.0, -2.005], [-6.015, -4.253, -2.005], [-8.019, 0.0, -2.005], [-10.024, -4.253, -2.005], [0.0, 0.0, -2.005], [-2.005, -4.253, -2.005], [-8.019, -5.671, -2.005], [-6.015, 1.418, -2.005], [-2.005, -2.835, 0.0], [-4.01, -7.088, 0.0], [-6.015, -8.506, 0.0], [-4.01, -1.418, 0.0], [-6.015, 2.835, 0.0], [-8.019, -1.418, 0.0], [-10.024, -2.835, 0.0], [-8.019, 4.253, 0.0], [-6.015, -2.835, 0.0], [-8.019, -7.088, 0.0], [0.0, 0.0, 2.005], [-2.005, -4.253, 2.005], [-4.01, -5.671, 2.005], [-6.015, -9.924, 2.005], [-8.019, -5.671, 2.005], [-6.015, 1.418, 2.005], [-8.019, 0.0, 2.005], [-10.024, -4.253, 2.005], [-4.01, 0.0, 2.005], [-6.015, -4.253, 2.005], [-10.024, -2.835, 4.01], [-8.019, 4.253, 4.01], [-2.005, -2.835, 4.01], [-4.01, -7.088, 4.01], [-6.015, -2.835, 4.01], [-8.019, -7.088, 4.01], [-6.015, 2.835, 4.01], [-8.019, -1.418, 4.01], [-6.015, -8.506, 4.01], [-4.01, -1.418, 4.01], [-8.019, 0.0, 6.015], [-10.024, -4.253, 6.015], [0.0, 0.0, 6.015], [-2.005, -4.253, 6.015], [-4.01, 0.0, 6.015], [-6.015, -4.253, 6.015], [-8.019, -5.671, 6.015], [-6.015, 1.418, 6.015], [-4.01, -5.671, 6.015], [-2.005, 1.418, 6.015], [-8.044, -1.459, 7.967], [-8.02, -7.13, 7.967], [-3.985, -1.408, 8.028], [-4.031, -7.071, 8.025], [-8.009, 4.275, 8.05], [-6.0, -2.809, 7.984], [-10.064, -2.874, 8.038], [-6.045, 2.816, 8.046], [-1.976, -2.845, 8.046], [-5.996, -8.527, 8.05], [-8.009, -5.604, 9.84], [-4.04, 0.044, 9.999], [-4.027, -5.599, 9.988], [-8.045, -0.305, 10.106], [-6.085, 1.377, 10.07], [-6.065, -4.123, 10.068], [-8.011, 5.568, 10.144], [-1.966, -4.3, 10.07], [-10.01, -4.234, 10.137], [-1.973, 1.372, 10.12], [-6.498, -1.979, 11.459], [-9.614, -2.088, 11.446], [-7.898, -6.953, 11.839], [-4.153, -1.232, 12.061], [-3.928, -6.996, 11.984], [-5.757, 2.782, 12.064], [-5.924, -8.414, 12.058], [-2.358, -2.913, 12.057], [-8.044, 4.098, 12.199], [-8.046, 1.432, 14.119], [-5.917, -4.982, 13.265], [-8.061, -2.117, 13.537], [-2.014, 0.102, 13.851], [-3.017, -3.85, 14.304], [-4.961, 1.972, 14.409], [-9.838, -5.651, 13.69], [-6.59, -8.196, 14.576], [-3.051, -7.491, 14.797], [-5.332, -1.696, 14.909], [-8.143, -3.687, 15.527], [-6.537, 3.62, 16.023], [-5.215, -9.5, 16.644], [-3.337, -4.336, 17.196], [-4.636, 1.318, 17.311], [-6.426, -3.699, 17.428], [-6.846, -6.702, 17.39], [-8.379, -1.265, 17.913], [-1.655, -1.172, 17.791], [-4.987, -1.683, 18.024], [-6.507, 3.684, 18.586], [-3.609, -7.499, 17.95], [-10.213, -4.662, 17.558], [-7.899, 1.874, 17.387], [-3.906, -2.739, 20.086], [-4.724, 2.683, 20.161], [-10.364, -2.857, 20.228], [-5.394, -9.344, 19.964], [-7.188, -3.66, 20.803], [-8.817, 2.242, 20.436], [-4.143, -5.85, 20.648], [-5.817, -0.167, 20.653], [-10.325, -6.009, 21.505], [-2.457, -0.774, 21.098], [-7.196, -6.796, 20.649], [-8.992, -0.858, 21.124], [-9.204, 4.075, 23.248], [-7.101, -6.411, 23.154], [-7.678, -1.609, 23.258], [-10.95, -2.38, 23.576], [-4.371, -2.163, 23.407], [-6.301, 3.73, 25.103]]}, "structure_relaxed_in_r2scan": {"lattice_angstrom": [[-8.019, 5.671, 0.0], [-4.01, -11.341, 0.0], [-1.498, -2.086, 41.58]], "species": ["Sr", "Sr", "Ge", "Sr", "Ge", "Ge", "Ge", "Ge", "Ga", "Ge", "Sr", "As", "Sr", "As", "As", "Sr", "Sr", "Sr", "Sr", "As", "Ga", "As", "As", "Ga", "Ga", "As", "As", "As", "As", "As", "Ga", "Ga", "Ga", "Ga", "Ga", "Ga", "Ga", "Ga", "Ga", "Ga", "As", "As", "As", "As", "As", "Ga", "As", "Ga", "As", "Ga", "As", "Ga", "As", "Ga", "As", "Ga", "As", "Ga", "As", "Ga", "As", "Ga", "As", "Ga", "As", "Ga", "As", "Ga", "As", "Ga", "As", "Ga", "As", "Ga", "As", "Ga", "As", "Ga", "As", "Ga", "As", "Ga", "As", "Ga", "As", "Ga", "As", "Ga", "As", "Ga", "As", "Ga", "As", "Ga", "As", "Ga", "As", "Ga", "As", "Ga", "As", "Ga", "As", "Ga", "As", "Ga", "As", "Ga", "As", "Ga", "As", "Ga", "As", "Ga", "As", "As", "As", "As", "As", "As", "Ga", "Ga", "Ga", "Ga", "Ga", "Ga", "Ga", "Ga", "Ga", "As", "As", "Ga", "As", "As", "As", "Ga", "Ga", "As", "As", "As", "Ga", "Ga", "Ga", "As", "Sr", "Sr", "As", "Sr", "As", "Ge", "Sr", "Ge", "Sr", "Sr", "Ge", "Ge", "Ge", "Sr", "Sr", "Ge", "Sr", "Sr", "Sr", "Ge", "Ge", "Ge", "Sr", "Ge", "Ge", "Ge", "Ge", "Sr", "Sr", "Sr", "Sr", "Sr", "Sr", "Ge", "Ge", "Ge", "Ge", "Ge", "Ge", "Sr", "Sr", "Sr"], "cartesian_positions_angstrom": [[-5.897, -7.508, -18.476], [0.009, -2.696, -17.561], [-4.989, 4.481, -19.182], [-5.99, -2.181, -16.42], [-2.954, -8.656, -17.742], [-3.195, -3.398, -17.888], [-9.266, -2.487, -15.747], [-2.607, -2.452, -15.716], [-4.836, 2.46, -17.658], [-7.266, -8.288, -15.834], [-4.288, -7.536, -14.951], [-10.234, -4.164, -14.039], [-1.297, 0.246, -14.532], [-3.478, 2.234, -13.52], [-4.251, -2.606, -13.81], [-7.05, -3.956, -12.826], [-9.918, 1.139, -13.123], [-5.496, 0.009, -12.77], [-5.69, 4.114, -12.132], [-8.202, -1.216, -12.224], [-10.215, -2.697, -12.007], [-8.632, 4.213, -12.177], [-4.145, -6.793, -12.034], [-6.397, -7.828, -11.636], [-2.965, -1.838, -11.536], [-5.975, 1.48, -10.167], [-9.954, -4.389, -10.173], [-5.944, -4.093, -10.044], [-2.045, 1.576, -10.038], [-2.134, -4.06, -10.068], [-0.126, 0.009, -10.196], [-8.057, 0.086, -10.119], [-7.634, -5.836, -10.044], [-3.938, -0.016, -9.94], [-4.029, -5.567, -9.887], [-6.036, 2.802, -8.063], [-9.999, -2.91, -8.081], [-6.061, -2.802, -8.01], [-6.005, -8.495, -7.971], [-1.998, -2.793, -7.983], [-8.066, -1.368, -8.08], [-8.021, 4.302, -8.084], [-8.028, -7.108, -7.992], [-3.979, -7.125, -8.005], [-4.022, -1.414, -7.952], [-4.01, 0.0, -6.015], [-6.015, -4.253, -6.015], [-8.019, -5.671, -6.015], [-6.015, 1.418, -6.015], [-4.01, -11.341, -6.015], [-2.005, -4.253, -6.015], [-4.01, -5.671, -6.015], [-2.005, 1.418, -6.015], [-8.019, 0.0, -6.015], [-10.024, -4.253, -6.015], [-6.015, -8.506, -4.01], [-4.01, -1.418, -4.01], [-6.015, -2.835, -4.01], [-8.019, -7.088, -4.01], [-10.024, -2.835, -4.01], [-8.019, 4.253, -4.01], [-2.005, -2.835, -4.01], [-4.01, -7.088, -4.01], [-6.015, 2.835, -4.01], [-8.019, -1.418, -4.01], [-4.01, -5.671, -2.005], [-2.005, 1.418, -2.005], [-4.01, 0.0, -2.005], [-6.015, -4.253, -2.005], [-8.019, 0.0, -2.005], [-10.024, -4.253, -2.005], [0.0, 0.0, -2.005], [-2.005, -4.253, -2.005], [-8.019, -5.671, -2.005], [-6.015, 1.418, -2.005], [-2.005, -2.835, 0.0], [-4.01, -7.088, 0.0], [-6.015, -8.506, 0.0], [-4.01, -1.418, 0.0], [-6.015, 2.835, 0.0], [-8.019, -1.418, 0.0], [-10.024, -2.835, 0.0], [-8.019, 4.253, 0.0], [-6.015, -2.835, 0.0], [-8.019, -7.088, 0.0], [0.0, 0.0, 2.005], [-2.005, -4.253, 2.005], [-4.01, -5.671, 2.005], [-6.015, -9.924, 2.005], [-8.019, -5.671, 2.005], [-6.015, 1.418, 2.005], [-8.019, 0.0, 2.005], [-10.024, -4.253, 2.005], [-4.01, 0.0, 2.005], [-6.015, -4.253, 2.005], [-10.024, -2.835, 4.01], [-8.019, 4.253, 4.01], [-2.005, -2.835, 4.01], [-4.01, -7.088, 4.01], [-6.015, -2.835, 4.01], [-8.019, -7.088, 4.01], [-6.015, 2.835, 4.01], [-8.019, -1.418, 4.01], [-6.015, -8.506, 4.01], [-4.01, -1.418, 4.01], [-8.019, 0.0, 6.015], [-10.024, -4.253, 6.015], [0.0, 0.0, 6.015], [-2.005, -4.253, 6.015], [-4.01, 0.0, 6.015], [-6.015, -4.253, 6.015], [-8.019, -5.671, 6.015], [-6.015, 1.418, 6.015], [-4.01, -5.671, 6.015], [-2.005, 1.418, 6.015], [-8.031, -1.446, 7.977], [-8.003, -7.121, 7.973], [-3.989, -1.396, 8.03], [-4.007, -7.074, 8.02], [-8.011, 4.256, 8.027], [-5.995, -2.804, 7.977], [-10.041, -2.864, 8.028], [-6.023, 2.826, 8.056], [-1.989, -2.845, 8.053], [-5.979, -8.522, 8.05], [-7.979, -5.599, 9.86], [-4.032, 0.079, 10.003], [-3.991, -5.603, 9.989], [-7.982, -0.374, 10.181], [-6.075, 1.419, 10.083], [-6.013, -4.139, 10.049], [-8.009, 5.554, 10.111], [-1.915, -4.304, 10.063], [-10.016, -4.254, 10.111], [-1.966, 1.382, 10.102], [-6.396, -1.981, 11.401], [-9.66, -2.043, 11.351], [-7.884, -6.928, 11.875], [-4.094, -1.208, 12.072], [-3.959, -7.017, 11.991], [-5.724, 2.84, 12.081], [-5.926, -8.439, 12.068], [-2.364, -2.919, 12.029], [-8.011, 4.124, 12.186], [-7.999, 1.387, 13.992], [-5.915, -4.978, 13.279], [-8.041, -2.153, 13.453], [-1.955, -0.008, 13.959], [-2.981, -3.9, 14.261], [-4.919, 2.014, 14.443], [-9.867, -5.311, 13.392], [-6.512, -8.226, 14.601], [-2.985, -7.35, 14.791], [-5.332, -1.677, 14.892], [-8.209, -3.606, 15.52], [-6.5, 3.698, 15.945], [-5.241, -9.443, 16.712], [-3.33, -4.269, 17.181], [-4.712, 1.306, 17.343], [-6.403, -3.703, 17.304], [-6.927, -6.674, 17.325], [-8.394, -1.258, 17.874], [-1.689, -1.108, 17.908], [-5.07, -1.664, 18.085], [-6.494, 3.681, 18.545], [-3.703, -7.457, 17.941], [-10.276, -4.658, 17.451], [-7.956, 1.958, 17.261], [-3.903, -2.758, 20.093], [-4.799, 2.673, 20.231], [-10.428, -2.868, 20.138], [-5.492, -9.266, 19.994], [-7.201, -3.617, 20.596], [-8.809, 2.178, 20.366], [-4.18, -5.877, 20.713], [-5.802, -0.214, 20.764], [-10.514, -6.016, 21.412], [-2.445, -0.802, 21.135], [-7.334, -6.712, 20.588], [-9.005, -0.898, 21.121], [-9.182, 3.996, 23.226], [-6.862, -6.47, 23.058], [-7.671, -1.697, 23.224], [-10.942, -2.499, 23.469], [-4.372, -2.23, 23.411], [-6.382, 3.749, 25.108]]}}], "notes_on_the_results": {"notes": ["at electron barriers under 0.23 eV the Fermi level is inside r²SCAN's own conduction band, whose electrons may hold the barrier up", "in 1 of its 2 cells the two crystals have mixed, so the interface isn't abrupt: the barrier there is that of the mixed layer found, and not of the contact's own crystal and face, and the interface energy includes the heat of that reaction, as far as this thin cell and short search let it go", "the search could add or remove atoms at the chemical potentials given, as if from a reservoir, and the interface energy includes what that gained; had the two crystals been their only source, with pure elements left over, the same cells would give 0.42 J/m², or less if those elements reacted in turn", "the calculated gap is 0.2 to 0.4 eV narrower than the measured one"]}, "run_times": ["structure search with the learned potential PET-MAD, 2 runs (177 to 186 atoms): 633 to 637 s each on 16 vCPUs (AMD EPYC).", "r²SCAN relaxation in our DFT code, 2 runs (177 to 186 atoms): 172 to 477 s each on 60 vCPUs (Intel Xeon).", "r²SCAN single point in our DFT code (177 atoms): 492 s on 60 vCPUs (AMD EPYC).", "r²SCAN single point in our DFT code (186 atoms): 390 s on 60 vCPUs (AMD EPYC)."]}